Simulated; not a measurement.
{"formula": "Cs2Sn3Sb2S10", "space_group": "P2_1/c", "property": "phonon spectrum", "method": {"name": "harmonic phonons by finite displacements in r²SCAN+rVV10", "program": "The DFT code for the forces and phonopy 4.13 for the interpolation, with our own scripts for the force constants and sums", "known_error": "In our tests of r²SCAN on insulators without moments, the highest optical frequency at Γ, without any longitudinal shift, was typically 1.3% from the measured one (91 crystals) and the entropy at 298 K 1.2% (62), with nine in ten within about 6 and 4%, but one soft polar mode was 30% too low."}, "notes": ["The force constants are from frozen waves at 8 distinct wavevectors, on a superlattice that is at least 14 Å across.", "The LO–TO splitting is from Born charges and ε∞ found by perturbation theory with r²SCAN.", "The optical frequencies at Γ are without the shift of the longitudinal modes.", "The sums over the modes are given whether or not the crystal survives to each temperature, and leave out anharmonicity and thermal expansion.", "An instability between the calculated wavevectors could be missed, as could a weak one to a uniform strain.", "The Debye temperature is that of a Debye spectrum with the same mean frequency, and can lie far from the usual one, which rests on the sound waves.", "The dispersion's lines are in the reciprocal axes of the conventional cell, and run from Γ up to the wave that doubles the primitive cell. A point with * is interpolated, which is least sure for the lowest branches, and can make a real mode imaginary. At ζ = 0 the longitudinal modes have their shift for that direction. Only the lowest and the highest modes are listed, and … stands for the rest.", "Wavevectors q are in the reciprocal axes of the conventional cell.", "The values leave out spin–orbit coupling.", "The remaining notes are on the crystal's structure and ground state.", "The gap in r²SCAN+rVV10 is typically 20 to 30% too narrow, by our tests."], "values": {"has_imaginary_modes": false, "highest_frequency_cm-1": 372, "optical_frequencies_at_gamma_cm-1": [25, 29, 35, 39, 40, 42, 42, 44, 46, 48, 50, 50, 53, 55, 57, 57, 60, 60, 63, 66, 68, 69, 69, 71, 72, 75, 79, 85, 92, 95, 96, 97, 101, 112, 112, 114, 119, 120, 120, 120, 122, 130, 130, 137, 138, 150, 150, 151, 152, 163, 165, 169, 174, 181, 181, 195, 195, 200, 201, 215, 218, 223, 224, 237, 238, 258, 261, 262, 264, 269, 272, 280, 283, 284, 286, 289, 292, 292, 296, 303, 305, 317, 318, 325, 325, 333, 334, 334, 334, 335, 335, 349, 350, 352, 352, 356, 362, 362, 366], "highest_longitudinal_frequency_at_gamma_cm-1": 372, "frequencies_at_zone_boundary_cm-1": {"q = (0, 1/2, 0)": [17, 17, 20, 20, 28, 28, 40, 40, 42, 42, 45, 45, 46, 46, 52, 52, 56, 56, 59, 59, 62, 62, 68, 68, 71, 71, 72, 72, 77, 77, 88, 88, 96, 96, 99, 99, 111, 111, 116, 116, 120, 120, 121, 121, 130, 130, 138, 138, 150, 150, 153, 153, 164, 164, 173, 173, 181, 181, 195, 195, 200, 200, 217, 217, 223, 223, 238, 238, 260, 260, 263, 263, 271, 271, 282, 282, 285, 285, 291, 291, 294, 294, 304, 304, 319, 319, 329, 329, 333, 333, 335, 335, 336, 336, 350, 350, 353, 353, 362, 362, 364, 364], "q = (0, 0, 1/2)": [24, 24, 28, 28, 34, 34, 38, 38, 42, 42, 45, 45, 50, 50, 54, 54, 56, 56, 61, 61, 64, 64, 68, 68, 69, 69, 75, 75, 80, 80, 81, 81, 91, 91, 98, 98, 112, 112, 114, 114, 125, 125, 126, 126, 131, 131, 141, 141, 143, 143, 150, 150, 172, 172, 175, 175, 178, 178, 199, 199, 204, 204, 217, 217, 225, 225, 238, 238, 261, 261, 266, 266, 278, 278, 280, 280, 287, 287, 291, 291, 300, 300, 310, 310, 317, 317, 325, 325, 334, 334, 335, 335, 336, 336, 350, 350, 352, 352, 357, 357, 367, 367], "q = (1/2, 0, 0)": [27, 32, 34, 37, 39, 40, 41, 42, 43, 44, 45, 48, 51, 51, 52, 53, 54, 54, 58, 61, 64, 66, 68, 68, 68, 69, 70, 73, 74, 78, 81, 82, 84, 84, 96, 97, 109, 113, 114, 115, 123, 125, 127, 128, 130, 132, 139, 140, 144, 145, 151, 152, 158, 159, 174, 176, 178, 179, 200, 201, 201, 201, 213, 214, 230, 232, 241, 244, 262, 263, 264, 264, 269, 272, 276, 280, 284, 288, 291, 293, 294, 302, 304, 305, 318, 320, 320, 320, 328, 330, 334, 336, 336, 338, 347, 354, 355, 357, 359, 362, 364, 369], "q = (1/2, 1/2, 1/2)": [28, 28, 35, 35, 38, 38, 38, 38, 42, 42, 47, 47, 49, 49, 50, 50, 53, 53, 58, 58, 60, 60, 67, 67, 68, 68, 71, 71, 77, 77, 89, 89, 96, 96, 100, 100, 111, 111, 111, 111, 117, 117, 120, 120, 133, 133, 138, 138, 150, 150, 154, 154, 167, 167, 177, 177, 179, 179, 195, 195, 202, 202, 214, 214, 229, 229, 241, 241, 261, 261, 264, 264, 265, 265, 282, 282, 288, 288, 292, 292, 294, 294, 302, 302, 316, 316, 326, 326, 331, 331, 334, 334, 339, 339, 349, 349, 356, 356, 364, 364, 365, 365], "q = (1/2, 1/2, 0)": [28, 28, 37, 37, 41, 41, 41, 41, 44, 44, 45, 45, 50, 50, 54, 54, 57, 57, 57, 57, 65, 65, 67, 67, 69, 69, 73, 73, 77, 77, 80, 80, 84, 84, 96, 96, 111, 111, 114, 114, 123, 123, 128, 128, 132, 132, 139, 139, 144, 144, 152, 152, 158, 158, 175, 175, 178, 178, 200, 200, 201, 201, 214, 214, 231, 231, 242, 242, 262, 262, 264, 264, 271, 271, 280, 280, 282, 282, 292, 292, 298, 298, 305, 305, 314, 314, 325, 325, 329, 329, 334, 334, 339, 339, 350, 350, 357, 357, 359, 359, 367, 367], "q = (0, 1/2, 1/2)": [30, 30, 31, 31, 32, 32, 33, 33, 39, 39, 47, 47, 49, 49, 55, 55, 58, 58, 59, 59, 64, 64, 69, 69, 72, 72, 72, 72, 80, 80, 80, 80, 91, 91, 99, 99, 112, 112, 113, 113, 125, 125, 126, 126, 131, 131, 142, 142, 143, 143, 150, 150, 173, 173, 175, 175, 176, 176, 200, 200, 203, 203, 216, 216, 224, 224, 238, 238, 262, 262, 267, 267, 280, 280, 281, 281, 281, 281, 290, 290, 296, 296, 310, 310, 319, 319, 326, 326, 334, 334, 336, 336, 336, 336, 351, 351, 351, 351, 359, 359, 365, 365], "q = (1/2, 0, 1/2)": [30, 30, 35, 35, 37, 37, 39, 39, 40, 40, 46, 46, 48, 48, 50, 50, 55, 55, 56, 56, 59, 59, 67, 67, 69, 69, 73, 73, 75, 75, 90, 90, 95, 95, 100, 100, 109, 109, 114, 114, 117, 117, 120, 120, 133, 133, 139, 139, 150, 150, 154, 154, 167, 167, 177, 177, 180, 180, 195, 195, 202, 202, 214, 214, 228, 228, 241, 241, 260, 260, 264, 264, 265, 265, 284, 284, 288, 288, 290, 290, 297, 297, 301, 301, 320, 320, 322, 322, 330, 330, 335, 335, 337, 337, 349, 349, 357, 357, 363, 363, 366, 366]}, "dispersion_cm-1": {"(ζ, 0, 0)": {"ζ = 0": [0, 0, 0, 25, 29, 35, 39, 40, 42, 42, 44, 46, 48, 50, 50, 53, 55, "…", 356, 359, 362, 366, 372], "ζ = 1/4*": [20, 21, 31, 35, 39, 39, 40, 40, 41, 41, 45, 45, 50, 51, 51, 52, "…", 358, 360, 362, 364, 370], "ζ = 1/2": [27, 32, 34, 37, 39, 40, 41, 42, 43, 43, 45, 48, 51, 51, 52, 53, "…", 357, 359, 361, 364, 369]}, "(0, ζ, 0)": {"ζ = 0": [0, 0, 0, 25, 29, 35, 39, 40, 42, 43, 43, 46, 48, 50, 51, 55, 55, 57, "…", 354, 362, 362, 363, 366], "ζ = 1/4*": [9, 10, 15, 23, 26, 37, 37, 41, 41, 43, 43, 46, 48, 48, 52, "…", 354, 362, 362, 363, 366], "ζ = 1/2": [17, 17, 20, 20, 28, 28, 40, 40, 42, 42, 45, 45, 46, 46, 53, 53, 56, 56, 59, 59, 62, 62, 68, 68, 71, 71, 72, 72, 77, 77, "…", 336, 336, 350, 350, 353, 353, 362, 362, 364, 364]}, "(0, 0, ζ)": {"ζ = 0": [0, 0, 0, 25, 29, 35, 39, 41, 42, 42, 44, 46, 49, 50, 50, 53, 55, "…", 354, 356, 362, 366, 367], "ζ = 1/4*": [12, 14, 27, 31, 35, 35, 38, 39, 39, 41, 44, 46, 46, 50, 53, "…", 353, 356, 360, 367, 367], "ζ = 1/2": [24, 24, 28, 28, 34, 34, 38, 38, 42, 42, 45, 45, 50, 50, 54, 54, 56, 56, 61, 61, 64, 64, 68, 68, 69, 69, 75, 75, 80, 80, "…", 336, 336, 350, 350, 352, 352, 357, 357, 367, 367]}}, "density_of_states": {"bin_width_cm-1": 20, "percent_of_modes": [0, 7, 12, 10, 6, 5, 6, 5, 5, 3, 4, 3, 1, 6, 7, 4, 8, 5, 3]}, "mean_frequency_cm-1": 177, "mean_frequency_by_element_cm-1": {"Cs": 56, "Sn": 136, "Sb": 118, "S": 225}, "debye_temperature_of_the_mean_frequency_K": 340, "widest_gap_cm-1": 13, "branch_groups": [{"branches": 58, "range_cm-1": [0, 186], "kinetic_energy_percent": {"S": 38, "Sn": 24, "Cs": 21, "Sb": 17}}, {"branches": 10, "range_cm-1": [195, 245], "kinetic_energy_percent": {"S": 88}}, {"branches": 26, "range_cm-1": [258, 340], "kinetic_energy_percent": {"S": 87}}, {"branches": 8, "range_cm-1": [347, 372], "kinetic_energy_percent": {"S": 79, "Sn": 20}}], "zero_point_energy_meV_per_atom": 32.9, "vibrational_free_energy_meV_per_atom": {"50 K": 32, "100 K": 26, "200 K": 4, "298 K": -29, "600 K": -171, "1000 K": -419}, "vibrational_entropy_J_per_K_mol_atoms": {"50 K": 6.4, "100 K": 14.7, "200 K": 27.4, "298 K": 36.3, "600 K": 53.0, "1000 K": 65.5}, "isochoric_heat_capacity_J_per_K_mol_atoms": {"50 K": 8.8, "100 K": 15.2, "200 K": 21.1, "298 K": 23.0, "600 K": 24.4, "1000 K": 24.8}, "isochoric_specific_heat_at_298_K_J_per_g_K": 0.33, "mean_on_site_force_constant_N_per_m": {"Cs": 30, "Sn": 201, "Sb": 157, "S": 114}, "rms_displacement_along_one_axis_at_298_K_Å": {"Cs": 0.166, "Sn": 0.125, "Sb": 0.133, "S": 0.137}, "rms_displacement_along_one_axis_at_0_K_Å": {"Cs": 0.051, "Sn": 0.042, "Sb": 0.044, "S": 0.058}, "rms_displacement_by_axis_at_298_K_Å": {"Cs": {"a": 0.167, "b": 0.176, "c": 0.151}, "Sn": {"a": 0.134, "b": 0.13, "c": 0.127}, "Sb": {"a": 0.124, "b": 0.146, "c": 0.127}, "S": {"a": 0.149, "b": 0.138, "c": 0.13}}}, "structure": {"cell": {"a": 7.009, "b": 13.501, "c": 12.037, "beta": 120.37}, "sites": [["Cs", "4e", 0.0345, 0.1634, 0.6514], ["Sn", "2a", 0, 0, 0], ["Sn", "4e", 0.3955, 0.0514, 0.344], ["Sb", "4e", 0.4934, 0.1461, 0.0934], ["S", "4e", 0.0038, 0.0617, 0.2037], ["S", "4e", 0.0962, 0.172, 0.958], ["S", "4e", 0.4269, 0.5271, 0.6346], ["S", "4e", 0.4292, 0.805, 0.6856], ["S", "4e", 0.4285, 0.1045, 0.5538]], "relaxed_in": "r²SCAN+rVV10", "starting_structure": "a calculated one from the Materials Project"}, "ground_state": {"method": "r²SCAN+rVV10", "program": "dft", "energy_above_hull_meV_per_atom": 0, "magnetic_order": "none"}, "notes_on_the_results": {"notes": ["The zone's boundary is listed only where a wave doubles the cell. The softest mode there has 33% of its kinetic energy on Sn, 26% on S, 21% on Cs and 20% on Sb."]}, "run_times": {"this_property": ["r²SCAN+rVV10 single point, 241 runs: from 18 s (34 atoms, 32 k-points) to 2.3 min (68 atoms, 16 k-points) on 16 vCPUs, summing to 3.4 h.", "r²SCAN DFPT permittivity and Born charges with their ground state (34 atoms, 20 k-points, further k-points of its own for the field's response): 93 s on 16 vCPUs (Intel Xeon).", "phonopy, phonon spectrum and thermal properties from given force constants (34 atoms): 18 s on 4 vCPUs (Intel Xeon).", "phonopy, phonon density of states from given force constants (34 atoms): 2 s on 4 vCPUs (Intel Xeon).", "phonopy, phonon dispersion from given force constants (34 atoms): 2 s on 4 vCPUs (Intel Xeon).", "Together these used 54 vCPU-hours."]}}